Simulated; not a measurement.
{"formula": "Ba4FeNbO8", "space_group": "P2_1/c", "property": "refractive index and optical absorption", "method": {"name": "r²SCAN+U by independent particles, moved to HSE06's gap, without excitons, local fields, phonons or spin–orbit coupling", "program": "dft", "known_error": "We have no test on magnets, and in our tests on 54 other crystals with direct gaps over 1.2 eV, it missed the refractive index measured below the gap by 3% on average."}, "notes": ["In a magnet one shift for all transitions is crude, and those within an ion's own shell, which colour many such crystals, are missing.", "The onsets share the error of HSE06's gap. In our tests on 44 magnetic insulators of 3d metals, HSE06 missed the measured gap, mostly an edge of absorption, by 0.7 eV on average, and was usually too wide.", "Coordinates of k are in the reciprocal axes of the conventional cell.", "The remaining notes are on the crystal's structure and ground state.", "In our tests on oxides, the gap in r²SCAN with a U missed measured ones by 0.5 eV on average, and was about as often too wide as too narrow.", "r²SCAN+U can choose the wrong magnetic order, or give one to a crystal that really has none."], "caution": "The crystal's structure or ground state is in some doubt; see the notes after the results.", "structure": {"cell": {"a": 7.55, "b": 6.005, "c": 21.041, "beta": 98.07}, "sites": [["Ba", "4e", 0.0135, 0.2446, 0.3618], ["Ba", "4e", 0.2016, 0.2282, 0.0478], ["Ba", "4e", 0.3511, 0.7266, 0.2879], ["Ba", "4e", 0.4663, 0.7393, 0.0982], ["Fe", "4e", 0.2359, 0.7197, 0.9404], ["Nb", "4e", 0.1564, 0.2387, 0.2122], ["O", "4e", -0.0005, 0.4973, 0.7513], ["O", "4e", 0.0493, 0.7332, 0.3678], ["O", "4e", 0.1563, 0.6987, 0.5185], ["O", "4e", 0.2626, 0.0895, 0.4452], ["O", "4e", 0.2768, 0.0291, 0.6707], ["O", "4e", 0.2838, 0.007, 0.1773], ["O", "4e", 0.3111, 0.2421, 0.7922], ["O", "4e", 0.4436, 0.6591, 0.4169]], "relaxed_in": "r²SCAN+U (U = 2.5 eV on Fe)", "starting_structure": "a calculated one from the Materials Project"}, "values": {"refractive_index_at_long_wavelengths": 1.99, "electronic_permittivity": 3.96, "refractive_index_at_589_nm": 2.04, "refractive_index_at_589_nm_by_polarisation": {"nearly perpendicular to the bc plane": 2.02, "along b": 2.04, "at 3° from c": 2.05}, "birefringence_at_long_wavelengths": 0.026, "birefringence_at_589_nm": 0.029, "abbe_number": 29, "onset_of_direct_absorption_at_1_per_μm_eV": 4.33, "onset_above_band_gap_eV": 0.36, "onset_of_direct_absorption_at_10_per_μm_eV": 4.94, "direct_absorption_at_589_nm_per_μm": 0, "efficiency_of_an_ideal_solar_cell_0.5_μm_thick_by_direct_absorption_percent": 0.0}, "ground_state": {"method": "r²SCAN+U", "program": "dft", "energy_above_hull_meV_per_atom": 0, "magnetic_order": "ferrimagnetic", "kind_of_order_is_decided_in_this_method": false}, "notes_on_the_results": {"notes": ["Every transition is moved up by 1.02 eV, which makes the least direct gap 4.12 eV, as in HSE06. The band gap in HSE06 is 3.97 eV, and without a phonon or the flip of a spin nothing is absorbed between the two.", "The transition across r²SCAN+U's least direct gap, at a point near k = (0.15, 0.02, −0.19), is forbidden or nearly so: its Kane energy 2|p|²/m is under 0.01 eV. The first transition at that point whose mean Kane energy is 1 eV or more lies 0.99 eV higher.", "Some polarisation reaches 1 per μm at 4.29 eV, and at 4.56 eV all of them do, a spread of 0.28 eV. The first polarisation lies at 9° from c and the last at 9° from b, 89° apart.", "Up to 11 eV, the mean ε₂, smoothed by 0.1 eV, has peaks of 4.6 at 6.6 eV and 4.3 at 9.3 eV.", "The remaining notes are on the crystal's structure and ground state.", "The magnetic order is undecided, since the lowest states are too close to rank with confidence.", "The gap depends on the order: in r²SCAN+U and on the same k-points, another state, with opposed spins and no net moment, has a gap that is 0.11 eV wider."]}, "run_times": {"this_property": ["HSE06 single point with band energies (56 atoms, 9 k-points, bands at 3 k-points, spin-polarised): 2.3 min on 32 vCPUs (AMD EPYC).", "r²SCAN+U single point with independent-particle optics (56 atoms, 48 k-points, 12-point k-mesh for the optics, 548 bands, k·p interpolation between the k-points, spin-polarised): 7.3 min on 16 vCPUs (AMD EPYC).", "r²SCAN+U single point with independent-particle optics (56 atoms, 48 k-points, 1 k-point for the optics, 213 empty bands, spin-polarised): 14 min on 16 vCPUs (AMD EPYC).", "Together these used 7.0 vCPU-hours."]}}